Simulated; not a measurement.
{"formula": "Bi4Ti3O12", "space_group": "Pc", "property": "point defect", "of": {"defect": "Sn on Bi's site", "site": ["Bi", "2a", 0.4459, 0.2464, 0.7437]}, "method": {"name": "HSE06 supercell at one k-point, with the atoms held where r²SCAN left them after a search in PBEsol, and corrected for its size", "program": "VASP 6.6.1, with our DFT code for the band gap and the permittivities, and pydefect 0.10.1 for the correction", "known_error": "Twenty donors' levels were 0.13 eV from measured ones on average, but the eight deeper than 0.1 eV were 0.3 off and the worst 1.2."}, "notes": ["Only the nearest neighbours are listed, so longer bonds may be left out.", "In such a compound of Bi and Ti, HSE06's gap may be too wide as well as too narrow, and the levels' depths err with it.", "The remaining notes are on the crystal's structure and ground state.", "With spin–orbit coupling a gap in r²SCAN is usually too narrow, so it needn't be nearer the real one than the gap without."], "caution": "The crystal's structure or ground state is in some doubt; see the notes after the results.", "structure": {"cell": {"a": 16.789, "b": 5.41, "c": 5.464, "beta": 99.33}, "sites": [["Bi", "2a", 0, 0.227, 0], ["Bi", "2a", 0.154, 0.2712, 0.5815], ["Bi", "2a", 0.4459, 0.2464, 0.7437], ["Bi", "2a", 0.7114, 0.25, 0.8803], ["Ti", "2a", 0.3225, 0.2508, 0.2317], ["Ti", "2a", 0.5814, 0.2524, 0.3573], ["Ti", "2a", 0.8346, 0.252, 0.49], ["O", "2a", 0.0782, 0.4896, 0.8176], ["O", "2a", 0.0784, 0.01, 0.3177], ["O", "2a", 0.2183, 0.3041, 0.1861], ["O", "2a", 0.3347, 0.0352, 0.5378], ["O", "2a", 0.3584, 0.4838, 1.0006], ["O", "2a", 0.4656, 0.1856, 0.348], ["O", "2a", 0.5661, 0.4633, 0.6677], ["O", "2a", 0.6004, 0.0267, 0.1244], ["O", "2a", 0.6983, 0.3229, 0.4671], ["O", "2a", 0.8001, 0.0282, 0.2177], ["O", "2a", 0.8276, 0.4515, 0.8026], ["O", "2a", 0.9397, 0.191, 0.5527]], "relaxed_in": "r²SCAN", "starting_structure": "a calculated one from the Materials Project"}, "values": {"host_band_gap_eV": 3.83, "stable_charges": [1, -1], "transition_levels": [{"charges": "+1/-1", "above_valence_band_eV": 2.43, "below_conduction_band_eV": 1.4}]}, "ground_state": {"method": "r²SCAN", "program": "our DFT code", "energy_above_hull_meV_per_atom": 0, "magnetic_order": "none"}, "notes_on_the_results": {"notes": ["Charges from +1 to −1 were calculated, in a supercell of 152 atoms whose images lie 10.9 Å apart. There, at one mean-value k-point, away from Γ, VASP relaxed eleven defect structures with PBEsol, and then, with r²SCAN, the best at each charge that the defect held. A relaxation stops, often at its first step in the second functional, once it is predicted to gain under 4 meV more in the first or 8 meV in the second, and that gain is counted. One that runs out of steps may have up to 50 meV left. The size correction (after Kumagai and Oba) uses a static permittivity of 51 to 102 by axis. Of three sites it is on the one that is lowest at a charge of −1, by 0.00 and 0.16 eV in PBEsol. Its other charges were started only there, and on another site its levels may differ. Of the four sites that Bi has, only three were calculated.", "VASP then ran HSE06 on three of the defect's structures and on the perfect cell, with the atoms held. Those are the states that were stable in r²SCAN or might become so, and the hybrid hasn't tested any other charge. The valence-band top is the perfect cell's highest level, moved by r²SCAN's step from its k-point to the true top, and the gap of 3.8 eV is HSE06's by our DFT code. These values leave out spin–orbit coupling, which narrows the ground state's gap by 0.13 eV.", "As the Fermi level rises through the gap, the defect's charge goes from +1 to −1. (+1/−1) lies 2.43 eV above the valence-band top and 1.40 eV below the conduction-band bottom. It takes more than one electron at once (negative U), and there the charge 0 lies 0.50 eV higher.", "Counting from the valence-band top, the study from r²SCAN's energies, in the same gap, has (+1/−1) at 2.43 eV.", "At a charge of −1, it has 6 O at 2.32 to 2.61 Å, where Bi had 6 O at 2.26 to 2.54 Å. At a charge of +1, it has 6 O at 2.08 to 2.15 Å, where Bi had 6 O at 2.26 to 2.54 Å.", "The remaining notes are on the crystal's structure and ground state.", "The ground state's band edges weren't searched for again with spin–orbit coupling, so its gap with that may be too wide.", "Without spin–orbit coupling, a wide gap in r²SCAN of an oxide of Bi is typically within about 10% of the measured edge of absorption."]}, "run_times": {"this_property": ["Our DFT code, r²SCAN single point (38 atoms, 24 k-points): 41 s on 4 vCPUs (AMD EPYC).", "Our DFT code, HSE06 single point with band energies (38 atoms, 30 k-points, bands at 4 k-points): 5.2 min on 32 vCPUs (AMD EPYC).", "Our DFT code, r²SCAN single point with band energies (38 atoms, 50 k-points, bands at 4 k-points): 23 s on 16 vCPUs (AMD EPYC).", "Our DFT code, r²SCAN DFPT Γ-point phonons, permittivity and Born charges with their ground state (38 atoms, 40 k-points, further k-points of its own for the field's response): 6.8 min on 16 vCPUs (AMD EPYC).", "Our DFT code, r²SCAN DFPT Γ-point phonons with their ground state (38 atoms, 120 k-points): 25 min on 16 vCPUs (AMD EPYC).", "pydefect, finite-size charge corrections, 12 runs: 3 to 4 s each on 4 vCPUs (AMD EPYC), summing to 38 s.", "Its runs, timed or not, include those on the perfect crystal, and the semilocal search for the defect's structures."]}}